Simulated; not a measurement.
{"formula": "Ti3Pd7", "space_group": "C2/m", "property": "relaxed structure and formation energy", "method": {"name": "r²SCAN", "program": "dft", "known_error": "On alloys and other crystals with few anions or none in our tests, it missed measured formation enthalpies by 0.05 eV per atom and volumes by 1.5% on average. Its competing phases and elements may have used any of our builds. Put on one zero, their energies agreed within 0.13 meV per atom in nine of ten, but about one magnetic run in fifty ended in another state."}, "notes": ["A learned potential took the relaxation's first steps, and DFT finished it. No distortion of lower symmetry was looked for, except any that an order of spins or orbitals brings, so the crystal may be unstable against one.", "The hull is built from a list of measured and predicted phases of these elements, in the same method. Most of those were relaxed by a learned potential and then loosely by DFT, which in a few left the potential's cell as it was.", "In our tests the cohesive energies of 22 transition metals missed by 0.4 eV per atom on average, and a compound carries its elements' errors in proportion.", "The states at the Fermi level are averaged over about 0.1 eV.", "A label such as Ti1 counts that element's sites, in the structure's order.", "The formation energy is relative to ω-Ti (lower in r²SCAN than its usual form) and fcc Pd (ferromagnetic in r²SCAN, unlike the real metal; the moments lower that metal by about 10 meV per Pd atom).", "Our list of phases has no other structure of this formula, so none was compared."], "caution": "Some of these results are doubtful; see the notes after them.", "structure": {"cell": {"a": 14.153, "b": 3.911, "c": 5.516, "beta": 102.21}, "sites": [["Ti", "2a", 0, 0, 0], ["Ti", "4i", 0.1942, 0, 0.6209], ["Pd", "2c", 0, 0, 0.5], ["Pd", "4i", 0.201, 0, 0.1176], ["Pd", "4i", 0.3958, 0, 0.6875], ["Pd", "4i", 0.4038, 0, 0.1924]], "relaxed_in": "r²SCAN", "before_relaxation": {"source": "a calculated one from the Alexandria database", "space_group": "C2/m", "cell": {"a": 14.283, "b": 3.943, "c": 5.563, "beta": 102.47}, "sites": [["Ti", "2a", 0, 0, 0], ["Ti", "4i", 0.1936, 0, 0.6249], ["Pd", "2c", 0, 0, 0.5], ["Pd", "4i", 0.2017, 0, 0.1213], ["Pd", "4i", 0.395, 0, 0.6846], ["Pd", "4i", 0.404, 0, 0.1913]]}}, "values": {"formation_energy_eV_per_atom": -0.626, "energy_above_hull_meV_per_atom": 27, "cohesive_energy_eV_per_atom": 4.9, "band_gap_eV": 0.0, "states_at_fermi_level_per_eV_per_atom": 0.56, "unenhanced_sommerfeld_coefficient_mJ_per_K2_per_mol_of_atoms": 1.33, "density_g_per_cm3": 9.89, "volume_Å3_per_atom": 14.92, "magnetic_order": "antiferromagnetic", "kind_of_order_is_decided_in_this_method": false, "net_moment_μB_per_formula_unit": 0.0, "dimensions_of_bonding": 3, "is_polar": false, "nearest_neighbours_Å": {"Ti–Pd": 2.68}, "neighbours": {"Ti1": "12 Pd at 2.72 to 2.81 Å [cuboctahedron]", "Ti2": "10 Pd at 2.68 to 2.80 Å and 2 Ti at 3.00 Å [cuboctahedron]", "Pd1": "4 Ti (2 at 2.69 and 2 at 2.76 Å) and 8 Pd (4 at 2.75 and 4 at 2.78 Å) [cuboctahedron]", "Pd2": "5 Ti at 2.68 to 2.80 Å and 7 Pd (2 at 2.74, 3 at 2.81 and 2 at 2.86 Å) [cuboctahedron]", "Pd3": "5 Ti (2 at 2.73, 1 at 2.80 and 2 at 2.81 Å) and 7 Pd at 2.74 to 2.78 Å [cuboctahedron]", "Pd4": "4 Ti at 2.72 Å and 8 Pd at 2.75 to 2.81 Å [cuboctahedron]"}, "lowest_mixture_of_other_formulas": [{"formula": "TiPd2", "space_group": "Immm", "share_of_atoms": 0.6, "formation_energy_eV_per_atom": -0.649, "structure_is_from": "the Materials Project"}, {"formula": "TiPd3", "space_group": "P6_3/mmc", "share_of_atoms": 0.4, "formation_energy_eV_per_atom": -0.658, "structure_is_from": "the Materials Project"}], "energy_above_that_mixture_meV_per_atom": 27}, "notes_on_the_results": {"notes": ["The relaxed crystal is itself among the listed phases, one from Alexandria.", "The magnetic order is undecided, since the lowest states are too close to rank with confidence. DFT often gives a metal weak moments that the real one lacks, so this one's may not be real."]}, "run_times": {"relaxation_and_ground_state": ["The learned potential PET-MAD, first guess at the structure, which DFT may not use (10 atoms): 16 s on 4 vCPUs (AMD EPYC).", "r²SCAN single point, 16 runs: from 8 s (10 atoms, 72 k-points, spin-polarised) to 6.5 min (20 atoms, 375 k-points, spin-polarised) on 4 vCPUs, summing to 32 min.", "r²SCAN relaxation (10 atoms, 280 k-points, spin-polarised, 6 steps): 1.7 min on 4 vCPUs (Intel Xeon Platinum 8488C).", "r²SCAN relaxation (20 atoms, 375 k-points, spin-polarised, 4 steps): 96 s on 16 vCPUs (AMD EPYC).", "r²SCAN single point, 5 runs (spin-polarised, light settings): from 2.9 min to 8.3 min (both of those: 20 atoms, 120 k-points) on 4 vCPUs (Intel Xeon), summing to 28 min.", "r²SCAN single point with band energies (20 atoms, 375 k-points, bands at 225 k-points, spin-polarised): 2.5 min on 16 vCPUs (Intel Xeon 6975P-C).", "Together these used 5.2 vCPU-hours."]}}